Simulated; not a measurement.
{"formula": "CsBi2Br7", "space_group": "P-1", "property": "relaxed structure and formation energy", "method": {"name": "r²SCAN+rVV10", "program": "dft", "known_error": "On compounds with a large volume per atom in our tests, it missed measured formation enthalpies by 0.06 eV per atom and volumes by 1.7% on average. Its competing phases and elements may have used any of our builds. Put on one zero, their energies agreed within 0.13 meV per atom in nine of ten, but about one magnetic run in fifty ended in another state."}, "notes": ["A learned potential took the relaxation's first steps, and DFT finished it. No distortion of lower symmetry was looked for, except any that an order of spins or orbitals brings, so the crystal may be unstable against one.", "The values with spin–orbit coupling rest on a further run, with no atom moved. All the others leave it out. In our tests on four compounds of Pb, formation energies lay 0.12 eV per atom below measured enthalpies on average without the coupling, and 0.03 below with it.", "The hull is built from a list of measured and predicted phases of these elements, in the same method. Most of those were relaxed by a learned potential and then loosely by DFT, which in a few left the potential's cell as it was.", "Without spin–orbit coupling, which lowers free atoms of Tl, Pb, Bi and Po, the cohesive energy is too high.", "A label such as Bi1 counts that element's sites, in the structure's order.", "The formation energy is relative to bcc Cs, rhombohedral Bi and solid Br₂.", "Our list of phases has no other structure of this formula, so none was compared.", "Without spin–orbit coupling, the gap in r²SCAN+rVV10 of a compound of Pb, Bi or Po can be far wider than the real one, as it is in PbTe and Bi₂Te₃.", "With spin–orbit coupling a gap in r²SCAN+rVV10 is usually too narrow, so it needn't be nearer the real one than the gap without."], "values": {"formation_energy_eV_per_atom": -1.1, "energy_above_hull_meV_per_atom": 0, "cohesive_energy_eV_per_atom": 2.72, "band_gap_eV": 3.19, "gap_is_direct": false, "least_direct_gap_eV": 3.22, "density_g_per_cm3": 5.15, "volume_Å3_per_atom": 35.79, "magnetic_order": "none", "formation_energy_with_spin_orbit_eV_per_atom": -1.029, "band_gap_with_spin_orbit_eV": 2.38, "least_direct_gap_with_spin_orbit_eV": 2.43, "dimensions_of_bonding": 3, "is_polar": false, "nearest_neighbours_Å": {"Bi–Br": 2.67, "Cs–Br": 3.74}, "neighbours": {"Cs": "12 Br at 3.74 to 4.13 Å [CsBr₁₂ anticuboctahedron]", "Bi1 and Bi2": "6 Br at 2.67 to 3.11 Å [BiBr₆ octahedron, uneven bonds, angles 84 to 98°]", "Br1": "2 Bi at 2.85 and 3.01 Å (122° apart) and 2 Cs at 3.81 and 3.89 Å", "Br2": "2 Bi at 2.78 and 3.11 Å (93° apart) and 1 Cs at 3.86 Å", "Br3": "1 Bi at 2.67 Å and 2 Cs at 3.81 and 3.90 Å", "Br4": "2 Bi at 2.91 and 2.96 Å (92° apart) and 2 Cs at 3.94 and 4.02 Å", "Br5": "1 Bi at 2.68 Å and 3 Cs (1 at 3.96, 1 at 3.97 and 1 at 4.13 Å)", "Br6 and Br7": "2 Bi at 2.78 to 3.09 Å (125 to 126° apart) and 1 Cs at 3.74 to 3.83 Å"}, "lowest_mixture_of_other_formulas": [{"formula": "BiBr3", "space_group": "C2/m", "share_of_atoms": 0.533, "formation_energy_eV_per_atom": -0.814, "structure_is_from": "the Materials Project"}, {"formula": "Cs3Bi2Br9", "space_group": "P6_3/mmc", "share_of_atoms": 0.467, "formation_energy_eV_per_atom": -1.427, "structure_is_by_analogy": true}], "energy_above_that_mixture_meV_per_atom": 0}, "structure": {"cell": {"a": 7.518, "b": 9.559, "c": 10.575, "alpha": 76.04, "beta": 83.9, "gamma": 76.41}, "sites": [["Cs", "2i", 0.1105, 0.1377, 0.1863], ["Bi", "2i", 0.1928, 0.2946, 0.5593], ["Bi", "2i", 0.3723, 0.6404, 0.1254], ["Br", "2i", -0.0054, 0.7655, 0.1735], ["Br", "2i", 0.1309, 0.6245, 0.5717], ["Br", "2i", 0.2299, 0.0118, 0.5526], ["Br", "2i", 0.2514, 0.4861, 0.9504], ["Br", "2i", 0.3666, 0.8794, 0.9295], ["Br", "2i", 0.3981, 0.3423, 0.3247], ["Br", "2i", 0.461, 0.7919, 0.2992]], "relaxed_in": "r²SCAN+rVV10", "before_relaxation": {"source": "a calculated one from the Materials Project", "space_group": "P-1", "cell": {"a": 7.673, "b": 9.76, "c": 10.692, "alpha": 76.01, "beta": 83.64, "gamma": 76.33}, "sites": [["Cs", "2i", 0.1145, 0.1355, 0.1882], ["Bi", "2i", 0.193, 0.2975, 0.5607], ["Bi", "2i", 0.3722, 0.6394, 0.1264], ["Br", "2i", 0.0007, 0.7621, 0.1762], ["Br", "2i", 0.1234, 0.6238, 0.5685], ["Br", "2i", 0.2288, 0.0206, 0.5517], ["Br", "2i", 0.2596, 0.4849, 0.9529], ["Br", "2i", 0.3645, 0.8732, 0.9317], ["Br", "2i", 0.3951, 0.347, 0.3284], ["Br", "2i", 0.468, 0.7876, 0.2956]]}}, "notes_on_the_results": {"notes": ["Through its 6 Br, each Bi shares an edge with 1 Bi, and corners with 3 Bi (Bi–Br–Bi 122 to 126°). That count leaves out Cs.", "The Cs₃Bi₂Br₉ in the mixture lies 4 meV per atom below a measured form, which is in space group P-3m1 (COD 2106376).", "The relaxed crystal is itself among the listed phases, one from the Materials Project, and the Materials Project or the COD lists a sample in its space group.", "No moments survive from a start with parallel spins.", "The band gap is indirect, from the zone-boundary point k = (0, 0, 0.5) to Γ. The least direct gap lies at Γ. Here k is in the reciprocal axes of the conventional cell."]}, "run_times": {"relaxation_and_ground_state": ["The learned potential PET-MAD, first guess at the structure, which DFT may not use (20 atoms): 8 s on 4 vCPUs (Intel Xeon).", "r²SCAN+rVV10 single point (20 atoms, 12 k-points, spin-polarised): 13 s on 16 vCPUs (AMD EPYC).", "r²SCAN+rVV10 single point (20 atoms, 12 k-points): 13 s on 4 vCPUs (AMD EPYC).", "r²SCAN+rVV10 relaxation, 2 runs (20 atoms): 14 s (12 k-points, 7 steps) and 16 s (60 k-points, 2 steps) on 16 vCPUs (AMD EPYC).", "r²SCAN+rVV10 single point with band energies, 2 runs (20 atoms, 12 k-points): 14 s (bands at 36 k-points) and 22 s (bands at 65 k-points) on 16 vCPUs (AMD EPYC).", "r²SCAN+rVV10+SOC single point with band energies, 2 runs (20 atoms, 12 k-points): 23 s (bands at 11 k-points) and 30 s (with a search for the band edges over many further k-points) on 16 vCPUs (AMD EPYC).", "Together these used 37 vCPU-minutes."]}}